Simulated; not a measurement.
{"formula": "CrP4O12", "space_group": "C2/c", "property": "orbital make-up of the electronic states", "method": {"name": "r²SCAN+U (U = 1 eV on Cr), with Löwdin's projections of the states", "program": "our DFT code", "known_error": "In our tests on eleven compounds of Cr to Ni, VASP's U, which acts on other orbitals than our DFT code's, gave the d states 1 to 9 points more of the valence edge, in one made the lowest empty state another band's, and moved the d states' centre up by up to 0.4 eV and the anion's p down by up to 0.6 in the five where those were compared, while another choice of orbitals often changes a share by 10 to 60% of itself."}, "notes": ["Our DFT code projects the states on free atoms' orbitals, made orthogonal by Löwdin's method, and our own script averages over energy, so counts and shares are approximate.", "A shell's centre is the mean energy of the middle 80% of its filled states, over all its element's atoms, and its marks are the means around their 10% and 90% points. Its count includes its share of the bonds, so a formally empty shell has one too.", "Energies are from the Fermi level, and states are counted down to −12 eV. A shell may have gaps between its marks, so its centre is a mean and needn't be a level. Weight in a distant band can pull a mark far out, and the centre too.", "The U lowers the filled states of the shell that it acts on and raises the empty ones, so these figures depend on its size.", "Densities of states are of both spins, and are converged to about 5%, except beside narrow peaks and in dips. Those at the Fermi level are averaged over about 0.1 eV, so beside a steep edge they take in its tail.", "The rest of the states lies in shells that aren't named, such as most elements' outer s, or in no orbital, as between the atoms. Most metals' empty p shells aren't projected on, so their neighbours' counts and shares take in part of that weight.", "The remaining notes are on the crystal's structure and ground state.", "r²SCAN+U can choose the wrong magnetic order, or give one to a crystal that really has none."], "caution": "Some of these results are doubtful; see the notes after them.", "structure": {"cell": {"a": 11.82, "b": 8.126, "c": 9.694, "beta": 116.82}, "sites": [["Cr", "4c", 0.25, 0.25, 0], ["P", "8f", 0.0011, 0.2394, 0.4702], ["P", "8f", 0.1848, 0.0129, 0.6943], ["O", "8f", 0.0118, 0.3898, 0.3947], ["O", "8f", 0.0591, 0.0902, 0.1524], ["O", "8f", 0.0732, 0.2419, 0.9353], ["O", "8f", 0.1381, 0.1651, 0.5787], ["O", "8f", 0.225, 0.4117, 0.8395], ["O", "8f", 0.233, 0.0725, 0.8563]], "relaxed_in": "r²SCAN+U (U = 1 eV on Cr)", "starting_structure": "a calculated one from the Materials Project"}, "values": {"filled_shells": {"Cr 3d": {"electrons_per_atom": 3.9, "centre_eV": -3.16, "lower_mark_eV": -6.8, "upper_mark_eV": -0.6}, "P 3p": {"electrons_per_atom": 1.1, "centre_eV": -6.47, "lower_mark_eV": -10.7, "upper_mark_eV": -2.1}, "O 2p": {"electrons_per_atom": 4.9, "centre_eV": -3.74, "lower_mark_eV": -8.2, "upper_mark_eV": -1.2}}, "states_at_the_fermi_level_per_eV_per_atom": 0.076, "mean_states_per_eV_per_atom_in_ranges_from_the_fermi_level": {"−1.5 to 0 eV": 0.41, "−0.3 to 0 eV": 0.095, "0 to 0.3 eV": 0.19, "0 to 1.5 eV": 0.039}, "shares_at_the_fermi_level_percent": {"O 2p": 63, "Cr 3d": 31, "P 3p": 2, "the rest": 3}, "states_at_the_fermi_level_per_eV_per_atom_of_its_element": {"Cr 3d": 0.4, "P 3p": 0.007, "O 2p": 0.068}}, "ground_state": {"method": "r²SCAN+U", "program": "our DFT code", "energy_above_hull_meV_per_atom": 82, "magnetic_order": "ferromagnetic", "kind_of_order_is_decided_in_this_method": false}, "notes_on_the_results": {"notes": ["What a shell has below the lowest energy that is counted, as in the 2s bands of N, O and F, is left out, so its count can be short. That limit may run through a band here, so the marks and centres of P 3p may depend on it.", "Within 1.5 eV of the Fermi level the density of states, per eV and atom and averaged over about 0.1 eV, is highest (0.75) at −1.05 eV. It stays above half of that from −1.33 to −0.53 eV. Within 1.5 eV of the Fermi level it is lowest (0.000) at the upper end of that range.", "The remaining notes are on the crystal's structure and ground state.", "Started from a learned potential's guess instead, DFT relaxes the crystal into another form, with space group C2/c and 12.17 Å³ per atom, which is 7 meV per atom lower, and which the energy above the hull doesn't count.", "The electrons with a U may settle in several states, and this is the lowest that a search found in this cell.", "The crystal comes out as a metal with its U, which suits insulators: a U favours moments, and an order of charges or orbitals that would open a gap can be missed."]}, "run_times": {"this_property": ["Our DFT code, r²SCAN+U single point with density of states (34 atoms, 6×6×6 k-mesh, 11×11×11 k-mesh for the density of states, spin-polarised): 3.9 min on 16 vCPUs (AMD EPYC)."]}}